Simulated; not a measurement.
{"formula": "Y3SbSe", "space_group": "Pnma", "property": "plasma frequency and Fermi velocity", "method": {"name": "r²SCAN+rVV10", "program": "The DFT code and BoltzTraP2 26.3.1", "known_error": "In our tests on 28 metals, its plasma frequencies missed the measured ones by 13% in the median and were mostly too high, most of all in the magnets Fe and FeSn, at 1.7 and 2.6 times the measured."}, "notes": ["BoltzTraP2 interpolated the bands from 295 irreducible k-points. The sums over the Fermi surface are at 300 K, without spin–orbit coupling. The plasma frequency is Drude's, unscreened. All electrons are taken to have one mean free path λ, which isn't calculated. Correlations that make electrons heavier are left out.", "These are the figures of the magnetic order that is given, and can change much with that order.", "The remaining notes are on the crystal's structure and ground state.", "r²SCAN+rVV10 can give a metal moments that are too large, or that the real one lacks, and can choose the wrong order."], "caution": "The crystal's structure or ground state is in some doubt; see the notes after the results.", "structure": {"cell": {"a": 8.671, "b": 4.135, "c": 14.852}, "sites": [["Y", "4c", 0.0306, 0.25, 0.1153], ["Y", "4c", 0.1556, 0.25, 0.524], ["Y", "4c", 0.3032, 0.25, 0.7789], ["Sb", "4c", 0.424, 0.25, 0.1788], ["Se", "4c", 0.1667, 0.25, 0.9459]], "relaxed_in": "r²SCAN+rVV10", "starting_structure": "a calculated one from the Alexandria database"}, "values": {"plasma_frequency_eV": 1.79, "rms_fermi_velocity_1e5_m_per_s": 2.51, "resistivity_times_mean_free_path_1e-16_ohm_m2": 40.7, "lowest_plasma_frequency_eV": 1.23, "highest_plasma_frequency_eV": 2.13, "resistivity_times_mean_free_path_along_best_axis_1e-16_ohm_m2": 30.5, "resistivity_times_mean_free_path_along_worst_axis_1e-16_ohm_m2": 80.9}, "ground_state": {"method": "r²SCAN+rVV10", "program": "dft", "energy_above_hull_meV_per_atom": 44, "magnetic_order": "antiferromagnetic", "kind_of_order_is_decided_in_this_method": false}, "notes_on_the_results": {"notes": ["The plasma frequency is 2.13 eV along b, 1.89 along a and 1.23 along c, with a root mean square of 1.79. On their own k-mesh, these sums have 0.52 states per eV and atom at the Fermi level.", "The resistivity times λ is 30.5 × 10⁻¹⁶ Ω m² along b, 35.1 along a and 80.9 along c, with a harmonic mean of 40.7.", "The remaining notes are on the crystal's structure and ground state.", "The magnetic order is undecided, since the lowest states are too close to rank with confidence."]}, "run_times": {"this_property": ["r²SCAN+rVV10 single point with band energies, 5 runs (20 atoms, 180 k-points, spin-polarised): from 1.9 min (bands at 117 k-points) to 4.5 min (bands at 320 k-points) on 16 vCPUs (Intel Xeon), summing to 17 min.", "BoltzTraP2, band interpolation and Boltzmann transport, 3 runs (20 atoms, 18 bands): from 3 s (50 irreducible k-points) to 4 s (295 irreducible k-points) on 4 vCPUs (AMD EPYC), summing to 10 s.", "Together these used 4.7 vCPU-hours."]}}